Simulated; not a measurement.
{"formula": "SbSI", "space_group": "Pnma", "property": "the gap's shift by zero-point motion and by warming, and its slope", "method": {"name": "the gap with temperature, starting from the crystal as relaxed in r²SCAN+rVV10", "program": "VASP 6.6.1; our DFT code; the learned potential PET-OMAD; the learned potential PET-MAD", "settings": {"functional": "r2SCAN"}, "run_in": "r²SCAN", "in_general": "Second-order perturbation theory (Allen, Heine and Cardona, non-adiabatic) shifts the ground state's band edges by PBEsol's or r²SCAN's harmonic phonons, corrected for long polar waves. Thermal expansion comes from a learned potential, which relaxes the crystal itself, and its effect from the ground state's method. Anharmonicity, spin–orbit coupling and excitons are omitted. PBE's zero-point shifts mostly lie within 25% of measured ones (Miglio and others, 2020), and slopes are usually too gentle. A run that names no functional takes r²SCAN where the tool allows that for the crystal, and otherwise PBEsol. In our tests on 15 crystals, r²SCAN's zero-point shifts were 40% over measured ones at the median. PBEsol's shifts are ABINIT's or Quantum ESPRESSO 7.5's, with our own pseudopotentials. r²SCAN's are VASP's, from displaced supercells. Our scripts join the sums and work out α, the expansion, supercells' force constants and, outside ABINIT, the longest waves."}, "values": {"zero-point_shift_of_the_gap_with_r²SCAN's_phonons_in_meV": null, "shift_of_the_gap_at_300_K_from_the_static_crystal's_with_r²SCAN's_phonons_in_meV": null, "change_of_the_gap_with_temperature_near_300_K_with_r²SCAN's_phonons_in_meV/K": null, "change_of_the_gap_with_temperature_near_300_K_at_a_fixed_lattice_with_r²SCAN's_phonons_in_meV/K": null, "zero-point_shift_of_the_gap_at_a_fixed_lattice_with_r²SCAN's_phonons_in_meV": null, "shift_of_the_gap_at_300_K_at_a_fixed_lattice_with_r²SCAN's_phonons_in_meV": null, "band_gap_at_300_K_with_r²SCAN's_phonons_in_eV": null, "Fröhlich_coupling_α_of_the_more_strongly_coupled_carrier_with_r²SCAN's_phonons": null}, "structure": {"cell": {"a": 8.633, "b": 4.087, "c": 10.227}, "sites": [["Sb", "4c", 0.1176, 0.25, 0.1238], ["S", "4c", 0.346, 0.25, 0.4548], ["I", "4c", 0.0088, 0.25, 0.6731]], "relaxed_in": "r²SCAN+rVV10", "starting_structure": "a measured one from the Crystallography Open Database"}, "notes_on_the_results": {"notes": ["The gap with temperature, by the non-adiabatic theory of Allen, Heine and Cardona in VASP, with r²SCAN's electrons and harmonic phonons in the ground state's own cell: no result. In r²SCAN a phonon branch is imaginary or nearly so between the wave vectors that were calculated. Either the crystal is close to a distortion or the interpolation fails, and harmonic averages can't be trusted. In a first supercell, of 96 atoms, a phonon branch came out imaginary or nearly so between the calculated wave vectors, so the run was repeated in one of 144 atoms, whose result this is. The first supercell's shifts at a fixed lattice, at 0 and 300 K, were −113 and −252 meV, with a slope of −0.625 meV/K."]}, "run_times": {"this_calculation": ["Our DFT code, r²SCAN single point (12 atoms, 40 k-points): 15 s on 4 vCPUs (Intel Xeon).", "Our DFT code, r²SCAN DFPT permittivity and Born charges with their ground state (12 atoms, 40 k-points, 672-point k-mesh for the field's response in a reduced basis): 4.6 min on 16 vCPUs (AMD EPYC).", "The learned potential PET-OMAD, relaxation, and quasi-harmonic phonons in supercells (12-atom unit cell): 68 s on 4 vCPUs (AMD EPYC).", "The learned potential PET-MAD, relaxation, and quasi-harmonic phonons in supercells (12-atom unit cell): 79 s on 4 vCPUs (AMD EPYC)."]}}